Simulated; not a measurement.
{"formula": "Nb2O5", "space_group": "P2_1/m", "property": "Bader charges", "method": {"name": "r²SCAN+rVV10, with Bader's analysis of the density", "program": "our DFT code", "known_error": "In our tests on over 100 crystals, our DFT code's and VASP's mean charges of an element differed by 0.01 e in the median, and by about 0.3 e at most, in perchlorates, where our DFT code's match a calculation with all the electrons."}, "notes": ["Sites are numbered by element in the order of the structure's list, and are given only where an element's atoms differ by 0.05 e or more.", "A Bader charge is not an oxidation state: in a salt it's usually smaller, and in an alloy it also counts how the atoms share the space.", "Our own script averages the atoms' charges, and gives any maximum of the density on a bond between two like atoms of a non-metal or metalloid to those atoms.", "The remaining notes are on the crystal's structure and ground state.", "In a wide-gap oxide of Ti, V, Nb, Ta, Mo or W, the gap in r²SCAN+rVV10 is typically 0 to 15% below the measured edge of absorption, by our tests."], "caution": "The crystal's structure or ground state is in some doubt; see the notes after the results.", "values": {"mean_charges_e": {"Nb": 2.83, "O": -1.13}, "charges_of_unlike_sites_e": {"O1": -1.1, "O2": -1.23, "O3": -1.09, "O4": -0.96, "O5": -1.27}, "mean_basin_volumes_Å3": {"Nb": 9.6, "O": 13.4}}, "structure": {"cell": {"a": 6.658, "b": 3.792, "c": 6.843, "beta": 90.36}, "sites": [["Nb", "2e", 0.1984, 0.25, 0.106], ["Nb", "2e", 0.734, 0.25, 0.3088], ["O", "2e", 0.0327, 0.25, 0.3223], ["O", "2e", 0.251, 0.25, 0.7914], ["O", "2e", 0.459, 0.25, 0.1729], ["O", "2e", 0.6712, 0.25, 0.5511], ["O", "2e", 0.8585, 0.25, 0.9682]], "relaxed_in": "r²SCAN+rVV10", "starting_structure": "a calculated one from the Materials Project"}, "ground_state": {"method": "r²SCAN+rVV10", "program": "our DFT code", "energy_above_hull_meV_per_atom": 68, "magnetic_order": "none"}, "notes_on_the_results": {"notes": ["The remaining notes are on the crystal's structure and ground state.", "The crystal's relaxation moved far from the starting structure.", "The crystal lies 68 meV per atom above another structure of this formula, a measured one (COD 1528678) in space group C2/c."]}, "run_times": {"this_property": ["Our DFT code, r²SCAN+rVV10 single point with Bader charges (14 atoms, 216 k-points): 8 s on 16 vCPUs (AMD EPYC)."]}}